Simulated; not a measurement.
{"formula": "ZrTi2NiPd3As4", "space_group": "Pm", "property": "Bader charges", "method": {"name": "r²SCAN, with Bader's analysis of the density", "program": "our DFT code", "known_error": "In our tests on over 100 crystals, our DFT code's and VASP's mean charges of an element differed by 0.01 e in the median, and by about 0.3 e at most, in perchlorates, where our DFT code's match a calculation with all the electrons."}, "notes": ["Sites are numbered by element in the order of the structure's list, and are given only where an element's atoms differ by 0.05 e or more.", "A Bader charge is not an oxidation state: in a salt it's usually smaller, and in an alloy it also counts how the atoms share the space.", "Our own script averages the atoms' charges, and gives any maximum of the density on a bond between two like atoms of a non-metal or metalloid to those atoms.", "Electrons between the atoms, as in an electride, count as an atom's unless the density has a maximum there."], "values": {"mean_charges_e": {"Zr": 1.66, "Ti": 1.47, "Ni": -0.08, "Pd": -0.5, "As": -0.76}, "charges_of_unlike_sites_e": {"Pd1": -0.36, "Pd2": -0.55, "Pd3": -0.59, "As1": -0.77, "As2": -0.54, "As3": -0.79, "As4": -0.94}, "mean_basin_volumes_Å3": {"Zr": 13.4, "Ti": 10.7, "Ni": 12.7, "Pd": 17.8, "As": 20.5}}, "structure": {"cell": {"a": 6.452, "b": 3.816, "c": 7.431, "beta": 90.46}, "sites": [["Zr", "1a", 0, 0, 0], ["Ti", "1a", 0.493, 0, 0.1383], ["Ti", "1b", 0.9217, 0.5, 0.621], ["Ni", "1a", 0.087, 0, 0.371], ["Pd", "1a", 0.593, 0, 0.7459], ["Pd", "1b", 0.3033, 0.5, 0.8798], ["Pd", "1b", 0.8324, 0.5, 0.2561], ["As", "1a", 0.1959, 0, 0.6689], ["As", "1a", 0.6912, 0, 0.4331], ["As", "1b", 0.2344, 0.5, 0.2237], ["As", "1b", 0.7033, 0.5, 0.9382]], "relaxed_in": "r²SCAN", "starting_structure": "a calculated one from the Open Quantum Materials Database"}, "ground_state": {"method": "r²SCAN", "program": "our DFT code", "energy_above_hull_meV_per_atom": 27, "magnetic_order": "none"}, "run_times": {"this_property": ["Our DFT code, r²SCAN single point with Bader charges (11 atoms, 480 k-points): 31 s on 16 vCPUs (AMD EPYC)."]}}